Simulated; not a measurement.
{"formula": "RuRhPt", "space_group": "Imm2", "property": "optical response and colour of a metal", "method": {"name": "r²SCAN", "program": "dft", "known_error": "In our tests on 21 metals, its reflectance near 633 nm missed the measured one by 4 percentage points in the median, but by 19 to 28 in copper, TiN and AuAl₂, and in an earlier test by 38 in VN."}, "notes": ["The spectrum is that of independent particles, without local fields or spin–orbit coupling. The free electrons' damping isn't calculated, but taken as 0.1 eV. The transitions between bands are smeared by 0.1 eV, and their lifetimes, which would smooth peaks and dips, are left out.", "A reflectance is a flat surface's at normal incidence, and the colour is that of its mirror reflection in daylight. They and ε are means over polarisations. The film is free-standing and has that mean ε, and the sunlight is AM1.5G. The sphere is far smaller than the wavelength, and a value for a range is a mean over photon energy.", "The lowest plasmon is taken as the first energy at which ε₁ rises through zero with an ε₂ under 2, or under 5 if that zero is sharp."], "structure": {"cell": {"a": 2.711, "b": 3.835, "c": 8.152}, "sites": [["Ru", "2a", 0, 0, 0], ["Rh", "2a", 0, 0, 0.3418], ["Pt", "2a", 0, 0, 0.6684]], "relaxed_in": "r²SCAN", "starting_structure": "a calculated one from the Alexandria database"}, "values": {"unscreened_plasma_energy_of_free_electrons_eV": 6.89, "least_unscreened_plasma_energy_over_polarisations_eV": 6.48, "polarisation_of_plasmon_and_onset": "along a", "lowest_plasmon_eV": null, "interband_onset_eV": null, "reflectance_percent": {"450 nm": 76, "550 nm": 79, "633 nm": 79, "650 nm": 80}, "permittivity_at_633_nm": {"ε1": -33, "ε2": 39}, "interband_ε2": {"0.5 eV": 196, "0.75 eV": 131, "1 eV": 122, "1.25 eV": 76, "1.5 eV": 56, "2 eV": 37, "3 eV": 18, "5 eV": 4.0}, "plasmonic_quality_−ε1/ε2_at_633_nm": 0.84, "colour_CIELAB": {"L*": 91, "a*": -1, "b*": 2, "C*": 2}, "sunlight_absorbed_by_an_opaque_piece_percent": 19, "daylight_through_a_10_nm_film_percent": 9, "width_of_hyperbolic_range_eV": 0.0, "absorption_of_a_small_sphere_in_water_um2_per_um3": {"400 to 700 nm": 6.4, "700 to 1350 nm": 1.5}, "mean_interband_ε2_from_800_to_2500_nm": 109}, "ground_state": {"method": "r²SCAN", "program": "dft", "energy_above_hull_meV_per_atom": 29, "magnetic_order": "none"}, "notes_on_the_results": {"notes": ["The free electrons' plasma energy is 6.89 eV (7.5 along a, 6.5 along b and 6.6 along c). The plasmon is given for light polarised along a, where the crystal conducts best. That polarisation's ε₁ first rises through zero at 8.99 eV, but with an ε₂ of 2.1 that is too damped to count as a plasmon. With such a loss a zero counts only if its width is under a fifth of its energy, and this one's width is 3.07 eV. That polarisation has no plasmon up to 24 eV.", "For light polarised along a, the ε₂ of the transitions between bands is already over 1 at 0.3 eV, the lowest energy that is looked at, so no onset is given.", "At 633 nm, depending on the polarisation, it reflects 79% along a, 78% along b and 81% along c, a contrast of 3 points.", "The absorption of a small sphere of it in water has no strong, clear peak between 0.5 and 5 eV, but rises to 76 μm² per μm³ by 5 eV. The sphere's plasmon needs ε₁ near −3.5 and a small ε₂."]}, "run_times": {"this_property": ["r²SCAN single point with independent-particle optics (3 atoms, 1,536 k-points, 768-point k-mesh for the optics, 57 bands, k·p interpolation between the k-points): 1.7 min on 4 vCPUs (Intel Xeon)."]}}